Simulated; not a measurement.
{"formula": "CuGeAsS", "space_group": "R3m", "property": "point defect", "of": {"defect": "Eu on Cu's site"}, "method": {"name": "HSE06 supercell at one k-point, with the atoms held where r²SCAN left them after a search in PBEsol, and corrected for its size", "program": "VASP 6.6.1, with our DFT code for the band gap and the permittivities, and pydefect 0.10.1 for the correction", "known_error": "Levels of a 4f shell weren't checked against measurement, but in r²SCAN Eu's lay 1.1 and 2.9 eV nearer the valence band, in two crystals, than an empirical model of spectra puts them; those tests had no host whose gap r²SCAN closes."}, "notes": ["Charges from +2 to 0 were calculated, in a supercell of 48 atoms whose images lie 10.2 Å apart. There, at one mean-value k-point, away from Γ, VASP relaxed eight defect structures with PBEsol, and then, with r²SCAN, the best at each charge that the defect held. A relaxation stops, often at its first step in the second functional, once it is predicted to gain under 4 meV more in the first or 8 meV in the second, and that gain is counted. One that runs out of steps may have up to 50 meV left. The size correction (after Kumagai and Oba) uses a static permittivity of 11.7 to 11.8 by axis, from our DFT code's perturbation theory with r²SCAN. That functional gives this crystal next to no gap, so the permittivity is a rough one, from a coarse k-mesh that avoids the points of high symmetry, and with the response to a field in HSE06.", "Where Eu has a partly filled d or f shell, its levels are less sure, since its structures and spins are r²SCAN's, and a hybrid too can misplace such a shell. Spin–orbit coupling is left out, though it is strong in the f shell of Eu.", "Each charge's spin was set by Hund's rule. Only the nearest neighbours are listed, so longer bonds may be left out.", "The remaining notes are on the crystal's structure and ground state.", "r²SCAN puts Cu's and Ag's filled d levels too high, so such a compound's gap is typically 0.6 to 1.1 eV too narrow, and can close."], "caution": "Some of these results are doubtful; see the notes after them.", "structure": {"cell": {"a": 3.843, "c": 18.811}, "sites": [["Cu", "3a", 0, 0, 0], ["Ge", "3a", 0, 0, 0.4823], ["As", "3a", 0, 0, 0.8728], ["S", "3a", 0, 0, 0.3642]], "relaxed_in": "r²SCAN", "starting_structure": "a calculated one from the Alexandria database"}, "values": {"host_band_gap_eV": 0.39, "stable_charges": [1, 0], "further_charges_may_be_stable": true, "transition_levels": [{"charges": "+1/0", "above_valence_band_eV": null, "below_conduction_band_eV": null}]}, "ground_state": {"method": "r²SCAN", "program": "our DFT code", "energy_above_hull_meV_per_atom": 0, "magnetic_order": "none"}, "notes_on_the_results": {"notes": ["VASP then ran HSE06 on two of the defect's structures and on the perfect cell, with the atoms held. Those are the states that were stable in r²SCAN or might become so, and the hybrid hasn't tested any other charge. The valence-band top is the perfect cell's highest level, moved by r²SCAN's step from its k-point to the true top, and the gap of 0.4 eV is HSE06's by our DFT code.", "As the Fermi level rises through the gap, the defect's charge goes from +1 to 0. (+1/0) isn't settled: at a charge of 0, a further electron may well be held like the one before it, but this method can't show by how much. It isn't known whether the defect can turn negative.", "Counting from the valence-band top, the study from r²SCAN's energies, in the same gap, has (+1/0) not settled.", "At a charge of +1, with seven unpaired electrons and 99% of the atoms' spin on one Eu, it has 3 S at 2.67 to 2.71 Å and 1 As at 2.90 Å, where Cu had 3 S at 2.29 Å and 1 As at 2.39 Å.", "In HSE06 some of the charge is in a band at a charge of 0, so that state is left out.", "These further numbers aren't settled. A state at a charge of 0 isn't counted, since some of the charge is in a band. If it is counted, then by HSE06's own states, at +1 and 0, (+1/0) lies 0.39 eV inside the conduction band. The energy of so spread an electron depends on the cell. At its one k-point, the perfect crystal's lowest empty level lies 0.77 eV above the conduction-band bottom, and the electron gains up to 0.14 eV by exchange with itself.", "In r²SCAN the crystal's bands meet or nearly do, so its step to the valence-band top is rough."]}, "run_times": {"this_property": ["Our DFT code, r²SCAN single point, 2 runs (4 atoms): 3 s (108 k-points) and 12 s (2,916 k-points) on 4 vCPUs (AMD EPYC).", "Our DFT code, HSE06 single point with band energies, 3 runs (4 atoms, 196 k-points): from 29 s to 47 s (both of those: bands at 3 k-points) on 16 vCPUs (AMD EPYC), summing to 1.9 min.", "Our DFT code, HSE06 single point (4 atoms, 196 k-points): 29 s on 16 vCPUs (AMD EPYC).", "Our DFT code, r²SCAN single point with band energies (4 atoms, 256 k-points, bands at 4 k-points): 7 s on 4 vCPUs (AMD EPYC).", "Our DFT code, r²SCAN DFPT permittivity and Born charges with their ground state, stopped by an error (4 atoms, 108 k-points): 6 s on 16 vCPUs (AMD EPYC).", "Our DFT code, HSE06 DFPT permittivity and Born charges with their ground state (4 atoms, 108 k-points): 8.4 min on 16 vCPUs (AMD EPYC).", "Our DFT code, r²SCAN DFPT Γ-point phonons with their ground state (4 atoms, 108 k-points): 3.8 min on 4 vCPUs (AMD EPYC).", "pydefect, finite-size charge corrections, 5 runs: 2 to 3 s each on 4 vCPUs (AMD EPYC), summing to 11 s.", "Its runs, timed or not, include those on the perfect crystal, and the semilocal search for the defect's structures."]}}